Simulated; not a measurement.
{"formula": "GaTe", "space_group": "R-3m", "property": "infrared spectrum", "method": {"name": "r²SCAN+rVV10, from the harmonic vibrations at Γ and the Born charges, with the response to a field in r²SCAN", "program": "dft", "known_error": "In our tests of r²SCAN on 200 measured infrared and Raman lines of 41 crystals, half of the frequencies were within 1.6% and nine in ten within 7%, soft ones worst, but no intensity was compared with a measurement."}, "notes": ["By symmetry, the optical modes are 2A1g + 2Eg, seen in Raman spectra alone; and A2u + Eu, seen in infrared spectra alone.", "Only a few kinds of bond are examined in naming a mode's motion, so it may also stretch others.", "The lines are at their harmonic, transverse frequencies. Stability away from Γ wasn't calculated. Intensities are areas, averaged over directions and for a mole of the formula as it's written. A relative one has the largest as 100, and is null where symmetry forbids the line. Brackets give the direction of the field that is absorbed. Only the main shares of the kinetic energy are given.", "The values leave out spin–orbit coupling."], "caution": "The crystal's structure or ground state is in some doubt; see the notes after the results.", "values": {"infrared_active_lines": 2, "strongest_line_cm-1": 180, "its_intensity_km_per_mol": 204, "total_intensity_km_per_mol": 216, "highest_polar_longitudinal_frequency_cm-1": 204, "lines": [{"frequency_cm-1": 48, "symmetry": "Eg", "relative_intensity": null, "raman_active": true, "kinetic_energy": "Te 65%, Ga 35%"}, {"frequency_cm-1": 102, "symmetry": "A1g", "relative_intensity": null, "raman_active": true, "kinetic_energy": "Te 94%"}, {"frequency_cm-1": 174, "symmetry": "Eg", "relative_intensity": null, "raman_active": true, "kinetic_energy": "Ga 65%, Te 35%", "motion": "stretches Ga–Te"}, {"frequency_cm-1": 180, "symmetry": "Eu (⊥ c)", "relative_intensity": 100, "raman_active": false, "kinetic_energy": "Ga 65%, Te 35%", "motion": "stretches Ga–Te"}, {"frequency_cm-1": 196, "symmetry": "A2u (∥ c)", "relative_intensity": 6, "raman_active": false, "kinetic_energy": "Ga 65%, Te 35%"}, {"frequency_cm-1": 290, "symmetry": "A1g", "relative_intensity": null, "raman_active": true, "kinetic_energy": "Ga 94%"}]}, "structure": {"cell": {"a": 4.083, "c": 25.264}, "sites": [["Ga", "6c", 0, 0, 0.0478], ["Te", "6c", 0, 0, 0.2361]], "relaxed_in": "r²SCAN+rVV10", "starting_structure": "a guess, made by putting other elements into another crystal's structure, and relaxing or resizing it with learned potentials"}, "ground_state": {"method": "r²SCAN+rVV10", "program": "dft", "energy_above_hull_meV_per_atom": 6, "magnetic_order": "none"}, "notes_on_the_results": {"notes": ["The Born charges, as means over directions and each element's atoms, are 1.70 for Ga and −1.70 for Te. A line's dipole needn't follow from the mean Born charges, since their principal values run from 0.75 to 2.17 for Ga and from −2.17 to −0.75 for Te.", "The remaining notes are on the crystal's structure and ground state.", "The crystal lies 6 meV per atom above another structure of this formula, a measured one (COD 2107252) in space group C2/m.", "In r²SCAN+rVV10, a gap as narrow as this crystal's is often half the real one, or less."]}, "run_times": {"this_property": ["r²SCAN+rVV10 finite-difference Γ-point phonons with their ground state (4 atoms, 242 k-points): 17 s on 16 vCPUs (Intel Xeon).", "r²SCAN DFPT permittivity and Born charges with their ground state (4 atoms, 242 k-points, 512-point k-mesh for the density and further k-points of its own for the field's response): 1.9 min on 4 vCPUs (Intel Xeon).", "Together these used 12 vCPU-minutes."]}}